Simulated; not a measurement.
{"formula": "Zr3Ru", "space_group": "Immm", "property": "electric field gradients and quadrupole couplings", "method": {"name": "r²SCAN", "program": "dft", "known_error": "In our tests on 74 crystals, 83 quadrupole couplings of various elements lay typically 10% from the measured ones, and within 25% four times in five, though small ones can be far off."}, "notes": ["The gradients are for atoms at rest. Vzz is the tensor's principal value of largest size. A coupling is the size of eQVzz/h, for the isotope's tabulated quadrupole moment Q (Stone, IAEA, INDC(NDS)-0833, 2021). A site's number counts its element's sites in the structure's order."], "caution": "Some of these results are doubtful; see the notes after them.", "values": {"sites": {"Zr1": {"Vzz_1e21_V_per_m2": -5.35, "asymmetry": 0.3, "isotope": "91Zr", "quadrupole_coupling_size_MHz": 22.8, "highest_NQR_line_MHz": 6.71}, "Zr2": {"Vzz_1e21_V_per_m2": 7.17, "asymmetry": 0.08, "isotope": "91Zr", "quadrupole_coupling_size_MHz": 30.5, "highest_NQR_line_MHz": 9.14}, "Ru": {"Vzz_1e21_V_per_m2": -4.75, "asymmetry": 0.43, "Vzz_axis": "along b", "isotope": "101Ru", "quadrupole_coupling_size_MHz": 52.8, "highest_NQR_line_MHz": 15.3}}}, "structure": {"cell": {"a": 3.337, "b": 4.907, "c": 9.821}, "sites": [["Zr", "2a", 0, 0, 0], ["Zr", "4j", 0.5, 0, 0.2786], ["Ru", "2c", 0.5, 0.5, 0]], "relaxed_in": "r²SCAN", "starting_structure": "a calculated one from the Alexandria database"}, "ground_state": {"method": "r²SCAN", "program": "dft", "energy_above_hull_meV_per_atom": 38, "magnetic_order": "none"}, "notes_on_the_results": {"notes": ["By Löwdin's projections, Ru's d orbitals hold 7.42 electrons, and dxy + dx²−y² − (dxz + dyz)/2 − dz² is 0.00, with z along the axis of Vzz. These counts move charge from anions to cations, so they compare only between sites with like neighbours, and to about 0.03 electron. A positive imbalance makes Vzz more positive, but uneven p orbitals, which aren't counted, often outweigh it.", "At Zr1 and Zr2, a coarser mesh of k-points may change the gradient by up to a quarter, or by 0.04 × 10²¹ V/m² where it is small."]}, "run_times": {"this_property": ["r²SCAN single point with electric field gradients, 2 runs (4 atoms): 9 s (5,184 k-points) and 21 s (12,288 k-points) on 16 vCPUs (AMD EPYC).", "r²SCAN single point (4 atoms, 2,560 k-points): 28 s on 4 vCPUs (AMD EPYC).", "Together these used 9.9 vCPU-minutes."]}}